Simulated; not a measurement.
{"film": "amorphous InGaZnO₄ (cooled at 270 K/ps)", "defect": "an oxygen vacancy", "method": "Plane-wave PAW DFT in VASP 6.6.1, with the potentials In_d, Ga_d_GW, Zn, O and H, at 450 eV, in a periodic amorphous cell of about 72 metal atoms, made self-consistent at the one k-point (¼, ¼, ¼). Each run begins with a rough one in PBEsol, which in a charged cell gives a BRMIX warning, as it starts from neutral atoms. Every run is a single point at a structure that r²SCAN relaxed in our DFT code, in a cell that a learned potential had quenched. A defect's structure is a minimum from a search about one site. It needn't be the lowest there, nor its charge the stable one. The cell has one defect for about 100 O, and a uniform background cancels any charge. Its O are matched to the perfect film's by the least movement, which also names any vacant site, and a distance from the defect is from the nearest of that site and its H. The O K edge is the absorption of X-rays by one O's 1s electron, in the dipole approximation, as the mean of three polarisations. The cell is made self-consistent, without spin, with a whole 1s electron or half of one taken from that O and from the cell, in the meta-GGA r²SCAN or LAK. With that density held, the empty levels are found at four special k-points. A line's energy is its level, plus the cost in total energy of the whole hole in the same functional, plus one constant for each method, which puts crystalline ZnO's highest peak at 537.6 eV, the median of seven published spectra, which span 1.1 eV. Lines are Gaussians, 1 eV wide at half height, and there are no vibrations or excitations of a second electron. Everything is for 528 to 548 eV. The edge is where the cross-section first reaches 0.25 Mb, the mean energy is weighted by it, and a peak is a maximum that stands out by 3% of the highest. An initial-state shift is the depth of r²SCAN's 1s level with no hole, less the mean in the perfect cell. For that, the levels of the half of the atoms that lie furthest from the defect are aligned with the perfect cell's. The O is the hydroxyl's, or at a vacancy the one within 4 Å whose level the vacancy changes most, up or down. It's compared with the O at the same site of the perfect film. A film's spectrum would be the mean over all its O. The initial-state shifts aren't corrected for the charged defect's periodic images or background. In, Ga and Zn count as bonded to O within 2.65, 2.35 and 2.5 Å, and to H within 2.45, 2.2 and 2.25, and H to O within 1.3.", "film's_making": "The film is modelled by 8 cubic, periodic and stoichiometric cells of 168 atoms, with no surface and no hydrogen of their own. A learned potential cooled each from a melt, at 270 K/ps from 1,900 to 700 K, at no pressure. r²SCAN relaxed the cells to zero pressure, though a cube keeps a shear stress of about 1 GPa, and aged them: it put a vacancy (neutral, and +2) or a proton at each O, or a hydride beside each metal atom, relaxed, undid that and relaxed again, and kept any form that was over 0.04 eV lower with no O–O or metal–metal bond. A wider search can still find lower ones. A sputtered or ALD film isn't made so, and its structure may differ.", "known_errors": "At three sites in r²SCAN with a whole hole, a 3×3×3 mesh in place of the four k-points changed the cross-section by 1% on average, and moved the edge and peaks by at most 0.1 eV, though a faint peak can come or go. No larger cell was tried, and no second code has repeated a spectrum.", "lab_check": "Six measured peaks of crystalline β-Ga₂O₃, In₂O₃ and Mg(OH)₂ were compared with our nearest ones. On the scale that we had fixed beforehand, from the highest peaks of ZnO and MgO, r²SCAN's with a whole hole were 1.0 eV off on average, or 30% of the peaks' spacing, which misses our bar of 15%. That matched different peaks of MgO, so after seeing the spectra we set the scale here on ZnO alone. On it the miss is 0.5 eV (15%) with a whole hole in either functional, which is no fresh test. Half a hole does as well on the oxides, but gives no separate first peak in the hydroxide. The heights weren't checked, and we found no measured spectrum of a film like these or of a defect.", "series": "O K edges: oxygen vacancies in amorphous InGaZnO₄ (cooled at 270 K/ps)", "cell": {"name": "cell 8, site 125", "atoms_with_no_defect": "In24 Ga24 Zn24 O96", "side_Å": 12.96, "film's_density_g/cm³": 5.75}, "charge": "+2", "metals_about_the_vacant_site_in_the_perfect_film": "Ga2Zn", "atoms_within_4_Å_of_the_defect_or_described_below,_by_their_numbers_in_this_cell,_xyz_in_Å": "the vacant site: 0.00 0.00 0.00; Ga 45: 1.77 -0.95 0.49; O 84: 0.98 -2.00 -0.80; O 159: 2.25 0.75 -0.03; Ga 35: 1.34 2.14 -0.85; Zn 67: -2.47 -0.39 -1.02; O 164: 1.06 -1.30 2.15; O 155: -1.58 0.78 -2.23; O 110: -0.22 3.05 -0.66; Ga 37: -0.40 -2.90 -1.65; O 103: 1.02 1.94 -2.66; O 73: -1.91 -1.93 -2.15; O 165: -3.23 -1.28 0.49; O 127: -3.12 1.60 1.10; O 106: -2.16 -0.37 3.07; O 163: 3.33 -1.94 0.62; Zn 54: 2.34 -2.14 -2.31; In 16: -1.07 -0.76 -3.71; In 6: -1.01 2.84 -2.59; O 141: 0.79 3.32 2.07", "O": "atom 159", "is": "the most changed O within 4 Å", "neighbours_(and_how_many_O_each_metal_has)": "Ga at 1.85 Å (4 O), Ga at 1.85 Å (4 O), In at 2.26 Å (5 O)", "from_the_defect_Å": 2.37, "in_the_perfect_film": "Ga at 1.85 Å (4 O), Ga at 2.01 Å (5 O), In at 2.08 Å (5 O)", "moved_from_there_Å": 0.2, "initial-state_shift_in_r²SCAN_eV": 0.7, "of_which_the_change_from_the_perfect_film_eV": 0.64, "absorption_in_the_perfect_film": {"cross-section_in_Mb_at_every_0.5_eV_from_528_eV": {"r²SCAN, whole hole": "0.00 0.00 0.00 0.00 0.00 0.01 0.06 0.13 0.20 0.33 0.56 0.85 1.17 1.33 1.20 0.96 0.84 0.77 0.77 0.71 0.56 0.45 0.39 0.38 0.41 0.43 0.44 0.45 0.44 0.40 0.37 0.35 0.32 0.31 0.34 0.36 0.36 0.35 0.37 0.41 0.44", "r²SCAN, half a hole": "0.00 0.00 0.00 0.00 0.01 0.03 0.09 0.15 0.20 0.29 0.41 0.61 0.91 1.17 1.26 1.26 1.20 1.13 1.08 0.93 0.76 0.62 0.53 0.50 0.52 0.53 0.55 0.56 0.53 0.46 0.45 0.40 0.37 0.38 0.40 0.39 0.38 0.39 0.42 0.45 0.49", "LAK, whole hole": "0.00 0.00 0.00 0.00 0.00 0.02 0.07 0.13 0.21 0.37 0.61 0.88 1.15 1.30 1.19 0.95 0.80 0.73 0.75 0.67 0.51 0.42 0.37 0.37 0.39 0.41 0.42 0.43 0.43 0.39 0.36 0.35 0.31 0.30 0.34 0.36 0.36 0.34 0.35 0.39 0.44"}, "peaks_in_eV_(and_Mb)": {"r²SCAN, whole hole": "534.5 (1.33), 541.6 (0.45)", "r²SCAN, half a hole": "535.2 (1.27), 541.5 (0.56)", "LAK, whole hole": "534.5 (1.30), 541.6 (0.43)"}, "edge_eV": {"r²SCAN, whole hole": 532.25, "r²SCAN, half a hole": 532.32, "LAK, whole hole": 532.15}, "mean_energy_eV": {"r²SCAN, whole hole": 538.42, "r²SCAN, half a hole": 538.67, "LAK, whole hole": 538.35}}, "absorption_with_the_defect": {"cross-section_in_Mb_at_every_0.5_eV_from_528_eV": {"r²SCAN, whole hole": "0.00 0.00 0.00 0.00 0.00 0.00 0.00 0.02 0.09 0.28 0.68 1.07 1.24 1.18 1.10 1.00 0.86 0.79 0.72 0.64 0.56 0.54 0.58 0.54 0.46 0.43 0.41 0.39 0.35 0.31 0.32 0.33 0.31 0.32 0.37 0.41 0.44 0.44 0.42 0.43 0.43", "r²SCAN, half a hole": "0.00 0.00 0.00 0.00 0.00 0.00 0.02 0.06 0.13 0.24 0.45 0.75 1.02 1.15 1.19 1.16 1.16 1.12 1.02 0.86 0.70 0.71 0.75 0.69 0.63 0.58 0.54 0.49 0.41 0.41 0.41 0.36 0.34 0.39 0.44 0.49 0.50 0.47 0.47 0.46 0.44", "LAK, whole hole": "0.00 0.00 0.00 0.00 0.00 0.00 0.01 0.03 0.12 0.40 0.81 1.08 1.17 1.12 1.07 0.98 0.81 0.73 0.69 0.61 0.53 0.51 0.55 0.52 0.43 0.40 0.39 0.37 0.33 0.29 0.31 0.33 0.32 0.31 0.36 0.40 0.42 0.43 0.42 0.44 0.44"}, "peaks_in_eV_(and_Mb)": {"r²SCAN, whole hole": "534.0 (1.24), 539.1 (0.58)", "r²SCAN, half a hole": "535.0 (1.19), 538.9 (0.75), 545.8 (0.50)", "LAK, whole hole": "534.0 (1.17), 539.1 (0.55)"}, "edge_eV": {"r²SCAN, whole hole": 532.44, "r²SCAN, half a hole": 532.53, "LAK, whole hole": 532.27}, "mean_energy_eV": {"r²SCAN, whole hole": 538.57, "r²SCAN, half a hole": 538.86, "LAK, whole hole": 538.48}}, "change_from_the_perfect_film_eV": {"edge": {"r²SCAN, whole hole": 0.19, "r²SCAN, half a hole": 0.2, "LAK, whole hole": 0.12}, "mean energy": {"r²SCAN, whole hole": 0.16, "r²SCAN, half a hole": 0.19, "LAK, whole hole": 0.14}}, "run_times": ["r²SCAN ground state, with core levels and field gradients, in VASP, 2 runs (167 to 168 atoms): 486 to 765 s each on 16 vCPUs (Intel Xeon).", "r²SCAN single point with a core hole, and its absorption at that density, in VASP, 2 runs (167 to 168 atoms): 1,729 to 2,212 s each on 16 vCPUs (AMD EPYC).", "r²SCAN single point with half a core hole, and its absorption at that density, in VASP, 2 runs (167 to 168 atoms): 1,856 to 2,680 s each on 16 vCPUs (AMD EPYC, Intel Xeon).", "LAK single point with a core hole, and its absorption at that density, in VASP, 2 runs (167 to 168 atoms): 1,756 to 1,808 s each on 16 vCPUs (AMD EPYC).", "LAK ground state, with core levels and field gradients, in VASP, 2 runs (167 to 168 atoms): 1,063 to 1,133 s each on 16 vCPUs (AMD EPYC)."]}